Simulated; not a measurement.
{"material": "amorphous MgAl₂O₄", "defect": "Y in place of Al", "method": "These results are calculated by density functional theory, in the hybrid HSE06 unless a key names another functional. The film is modelled by 6 periodic cells, with no surface, which were chosen from 8 for a low energy and a wide gap. First the learned potential PET-MAD-S 1.6 quenched them from the melt at about 60 K/ps, with springs to keep hot anions from pairing. r²SCAN then aged each by keeping whichever of over 100 local disturbances lowered it, and r²SCAN+rVV10 relaxed it to zero stress. Plain r²SCAN then relaxed its atoms once more. Each site is a random Al atom of a cell. The film only relaxes about the defect, and isn't melted or annealed with it, so an impurity that was there during growth may be bonded otherwise. Our plane-wave PAW DFT code relaxed each charge at fixed volume and spin, first in r²SCAN (500 eV) from distorted starts and from the neighbouring charges' structures, and then in HSE06 (450 eV) from the best of those, at the k-point (¼, ¼, ¼), with Γ too for the band edges. Spin–orbit coupling and zero-point motion are left out. Charged cells have Kumagai and Oba's correction, and vertical levels that of Gake et al., both in our own code, with the film's dielectric constants from perturbation theory in r²SCAN, at Γ in one to three of its cells.", "known_error": "In our tests, mostly on vacancies, H and main-group guests in oxides and nitrides, a site's thermodynamic level in HSE06 moved by 0.05 eV in VASP at the same structures (root mean square), by 0.2 in a cell four times as large, and by 0.2 with 60% more starts, which moved a mean of six sites by 0.1. Most hardly moved, and a few by 1 eV or more. Those starts moved HSE06's vertical levels by 0.4 eV, and formation energies in both HSE06 and r²SCAN by 0.2, apart from two sites in Si₃N₄. Where we compared them, HSE06's gaps of such cells lay from about 1.5 eV under measured ones (SiO₂ and AlN) to about 1 over (Nb₂O₅), so whether a level near an edge is in a real film's gap isn't settled.", "check_against_measurements": "In HSE06, eleven vertical levels in amorphous oxides were 0.9 eV from measured absorption, photoemission and detrapping energies (root mean square), which misses our bar of 0.6, though an absorption also has the attraction that these leave out. The error in a change was 1.2 eV, against 2.1 for predicting none. HSE06's thermodynamic levels in two silicate glasses failed against redox potentials in melts: under 80% of pairs were in order, and changes were worse than predicting none. A melt compensates each charge and these cells don't, and the errors follow the defect's charge, by about 1 eV for each unit.", "definitions": "A level is the Fermi level at which two relaxed charges are equal in energy, whatever barrier lies between them. A vertical level keeps the atoms of its first charge, and has no attraction between electron and hole. Each method's edges are its own highest filled and lowest empty levels of the same cell with nothing added. They can be tail states, and they and the film's own traps can lie on the miscoordinated atoms that a fast quench leaves. U is the level at which a charge gains an electron less that at which it loses one. It is given only at sites where every carrier is on or beside the defect, and the spin on the Y changes in both steps with no bond between anions made or broken, so its mean needn't be the difference of the mean levels. A carrier counts as spread if under about half of it lies in a sphere of 15 atoms' volume. So small a cell can't hold a shallow, hydrogen-like state. A state with no unpaired electron is spin-restricted. Each method has its own state of each charge, which is the lowest that it found, except that one with a spread carrier has to be 0.7 eV lower to count, and one with a carrier trapped elsewhere 0.5 eV. Charges that weren't tried can be lower, as the film itself can trap further carriers. A bond is any contact within 0.45 Å of the covalent radii's sum that no third atom bridges at over 80°. Formation energies have the Fermi level at the method's own valence edge, and exchange atoms with hcp Y and fcc Al. They leave out what the glass itself gained, where undoing the defect shows a gain. If the Y held all the change, its formal valence would be the charge plus 3. An atom's spin or share is that in its Voronoi cell.", "charges_tried": ["+1", "0", "−1"], "site": "3 of 6", "place_angstrom": [8.69, 4.76, 9.25], "bonds_of_the_Al_that_was_there_in_r2scan": "O at 1.74, O at 1.77, O at 1.78, O at 1.83 Å", "the_host_cells_atoms_by_number_of_bonds_in_r2scan": {"Al": {"4": 21, "5": 7, "6": 2}, "Mg": {"4": 1, "5": 12, "6": 2}, "O": {"2": 1, "3": 33, "4": 24, "5": 2}}, "structure_before_relaxing_made_from_the_r2scan_host": {"lattice_angstrom": [[10.257, -0.256, -0.118], [-0.259, 10.876, 0.151], [-0.118, 0.155, 10.275]], "positions_angstrom": {"Al1": [0.08, 9.85, 8.34], "Al2": [6.68, 8.64, 2.42], "Al3": [3.93, 1.21, 4.32], "Al4": [9.48, 2.02, 6.4], "Al5": [6.28, 7.71, 5.24], "Al6": [9.36, 8.42, 5.81], "Al7": [4.27, 3.64, 5.58], "Al8": [3.64, 8.59, 7.14], "Al9": [1.14, 7.04, 7.9], "Al10": [1.78, 1.08, 2.44], "Al11": [5.8, 4.53, 0.41], "Al12": [5.27, 0.43, 6.73], "Al13": [1.16, 3.9, 8.46], "Al14": [3.77, 10.62, 1.13], "Al15": [3.07, 3.81, 2.87], "Al16": [6.64, 5.72, 3.09], "Al17": [9.56, 0.28, 4.12], "Al18": [2.87, 5.58, 10.23], "Al19": [6.79, 10.56, 4.98], "Al20": [5.14, 2.03, 1.68], "Al21": [5.71, 8.4, 9.66], "Al22": [9.44, 7.4, 2.66], "Al23": [7.99, 2.78, 1.18], "Al24": [7.28, 2.84, 4.12], "Al25": [9.57, 4.56, 3.01], "Al26": [2.18, 1.19, 9.65], "Al27": [8.18, 6.97, 7.84], "Al28": [7.14, -0.04, 0.46], "Al29": [7.73, 10.25, 8.13], "Mg30": [1.93, 0.37, 6.34], "Mg31": [3.72, 7.47, 2.18], "Mg32": [9.62, 1.3, 9.29], "Mg33": [0.47, 7.15, 0.47], "Mg34": [3.81, 6.49, 5.07], "Mg35": [9.17, 4.87, 5.99], "Mg36": [2.66, 8.81, 10.04], "Mg37": [5.04, 6.29, 7.92], "Mg38": [1.63, 9.12, 3.28], "Mg39": [6.68, 3.42, 6.85], "Mg40": [9.62, 10.1, 1.17], "Mg41": [0.87, 3.24, 1.13], "Mg42": [4.36, 3.18, 8.61], "Mg43": [1.13, 6.76, 5.01], "Mg44": [1.37, 3.26, 5.03], "O45": [3.25, 1.27, 1.29], "O46": [4.48, 5.37, 9.58], "O47": [2.63, 7.43, 3.85], "O48": [1.04, 8.44, 9.01], "O49": [4.62, 4.54, 7.04], "O50": [3.19, 4.61, 4.5], "O51": [8.31, 3.09, 5.68], "O52": [8.67, 1.04, 7.57], "O53": [1.17, 0.63, 8.26], "O54": [7.57, 4.23, 0.18], "O55": [0.3, 1.49, 5.36], "O56": [2.46, 2.87, 9.02], "O57": [6.73, 2.59, 2.36], "O58": [9.47, 3.14, 2.0], "O59": [7.78, 7.21, 5.97], "O60": [6.44, 10.02, 9.43], "O61": [7.67, 7.18, 2.67], "O62": [0.44, 3.57, 6.93], "O63": [4.27, 2.52, 3.14], "O64": [5.5, 8.2, 1.16], "O65": [8.5, 9.8, 5.03], "O66": [2.54, 6.92, 0.66], "O67": [5.88, 3.38, 5.03], "O68": [8.71, 8.76, 7.62], "O69": [2.98, 9.26, 1.77], "O70": [1.73, 5.55, 8.79], "O71": [5.24, 2.89, 0.17], "O72": [3.17, 2.18, 5.63], "O73": [6.64, 7.19, 8.77], "O74": [5.64, 0.32, 1.32], "O75": [7.9, 4.92, 7.66], "O76": [9.32, 6.39, 9.23], "O77": [0.14, 8.65, 1.71], "O78": [5.43, 0.59, 4.91], "O79": [5.48, 1.95, 7.55], "O80": [5.45, 5.27, 1.91], "O81": [2.43, 11.02, 3.89], "O82": [-0.14, 8.08, 4.34], "O83": [3.36, -0.14, 9.6], "O84": [0.92, 1.26, 0.61], "O85": [2.45, 7.29, 6.71], "O86": [10.0, 3.5, 9.45], "O87": [0.29, 0.18, 2.87], "O88": [7.74, 9.83, 1.75], "O89": [5.58, 6.46, 4.23], "O90": [3.52, 10.31, 6.87], "O91": [0.55, 9.61, 6.58], "O92": [10.09, 6.56, 6.64], "O93": [2.58, 4.32, 1.26], "O94": [8.13, 1.36, 0.19], "O95": [7.96, 1.1, 4.1], "O96": [-0.27, 6.12, 2.09], "O97": [4.14, 8.21, 8.82], "O98": [6.49, 10.28, 6.78], "O99": [9.13, 10.2, 9.5], "O100": [7.89, 4.6, 3.61], "O101": [4.93, 7.65, 6.36], "O102": [0.27, 4.95, 4.59], "O103": [1.63, 2.76, 3.06], "O104": [6.18, 9.08, 4.08], "Y105": [8.69, 4.76, 9.25]}}, "gap_in_hse06_ev": 5.14, "gap_in_r2scan_ev": 4.09, "levels": [{"charges": "+1/0", "above_valence_edge_in_hse06_ev": 0.8, "below_conduction_edge_in_hse06_ev": 4.34, "above_valence_edge_in_r2scan_ev": 0.03, "notes_on_hse06": ["Here a carrier lies mainly on the film's atoms beyond the defect's first neighbours at charge +1, in a trap that the film has anyway or that the defect made."]}, {"charges": "0/−1", "above_valence_edge_in_hse06_ev": 5.15, "below_conduction_edge_in_hse06_ev": -0.01, "above_valence_edge_in_r2scan_ev": 4.28, "notes_on_hse06": ["Here it lies above the conduction edge, so charge −1 is at best metastable."]}], "states_in_hse06": [{"charge": "+1", "unpaired_electrons": 1, "carriers": "some trapped elsewhere in the film", "lowest_of_the_charges_tried_at_fermi_levels": "below 0.80 eV", "formation_energy_in_r2scan_ev": -0.33, "correction_included_in_hse06_ev": 0.44, "bonds_of_the_added_Y": "O at 2.11, O at 2.20, O at 2.25, O at 2.31, O at 2.73, O at 2.94 Å", "atoms_with_most_spin": [{"atom": "O91", "spin": 0.85, "from_the_added_atom_angstrom": 6.3, "bonds": "Al at 2.06, Al at 2.06, Mg at 2.14 Å"}], "other_minima": [{"uncorrected_energy_over_this_in_hse06_ev": 0.51, "unpaired_electrons": 1, "carriers": "on or beside the defect"}], "unpaired_electrons_tried_in_either_method": [1], "starts": {"HSE06": 3, "r²SCAN": 12}, "largest_force_ev_per_angstrom": 0.022, "relaxed_positions_of_atoms_that_moved_over_0.15_angstrom": {"Al6": [9.21, 8.28, 5.78], "Al7": [4.11, 3.68, 5.76], "Al9": [0.89, 7.05, 8.01], "Al10": [1.97, 1.08, 2.45], "Al11": [5.35, 4.66, 0.7], "Al15": [3.21, 3.96, 2.8], "Al16": [6.6, 5.79, 2.76], "Al17": [9.8, 0.17, 4.14], "Al18": [2.66, 5.6, 10.21], "Al19": [6.92, 10.62, 4.91], "Al23": [8.21, 1.87, 2.12], "Al24": [7.03, 3.19, 4.23], "Mg30": [2.09, 0.51, 6.44], "Mg34": [3.86, 6.42, 4.78], "Mg39": [6.6, 3.48, 6.96], "O46": [4.32, 5.52, 9.69], "O49": [4.5, 4.48, 7.26], "O50": [3.06, 4.59, 4.61], "O51": [8.18, 2.96, 5.63], "O54": [6.94, 5.23, 1.05], "O57": [6.69, 2.57, 2.58], "O59": [7.63, 7.3, 5.97], "O65": [8.61, 9.86, 5.13], "O67": [5.72, 3.69, 5.18], "O71": [5.33, 2.99, 0.24], "O76": [9.45, 6.51, 9.15], "O78": [5.65, 0.81, 4.91], "O80": [4.65, 5.08, 2.26], "O81": [2.64, 11.02, 3.86], "O85": [2.17, 7.51, 6.76], "O86": [10.07, 3.32, 9.56], "O87": [0.53, 0.07, 2.91], "O89": [5.55, 6.73, 3.86], "O92": [9.9, 6.6, 6.64], "O93": [2.41, 4.3, 1.2], "O94": [8.21, 1.28, 0.48], "O95": [8.26, 0.94, 3.66], "O96": [-0.46, 6.08, 1.94], "O100": [7.76, 4.75, 3.67], "O101": [4.78, 7.51, 6.22], "Y105": [8.45, 4.83, 9.95]}}, {"charge": "0", "unpaired_electrons": 0, "lowest_of_the_charges_tried_at_fermi_levels": "above 0.80 eV", "formation_energy_in_r2scan_ev": -0.29, "bonds_of_the_added_Y": "O at 2.06, O at 2.21, O at 2.27, O at 2.29, O at 2.81, O at 2.96 Å", "unpaired_electrons_tried_in_either_method": [0], "starts": {"HSE06": 1, "r²SCAN": 10}, "largest_force_ev_per_angstrom": 0.032, "relaxed_positions_of_atoms_that_moved_over_0.15_angstrom": {"Al7": [4.1, 3.69, 5.75], "Al10": [1.94, 1.08, 2.47], "Al11": [5.33, 4.66, 0.71], "Al15": [3.19, 3.98, 2.83], "Al16": [6.59, 5.77, 2.78], "Al17": [9.77, 0.16, 4.16], "Al18": [2.65, 5.6, 10.24], "Al23": [8.2, 1.86, 2.12], "Al24": [7.03, 3.16, 4.23], "Al25": [9.42, 4.59, 3.04], "Mg34": [3.84, 6.49, 4.92], "O46": [4.3, 5.5, 9.69], "O49": [4.5, 4.5, 7.25], "O50": [3.06, 4.62, 4.62], "O51": [8.17, 2.97, 5.64], "O54": [6.92, 5.22, 1.07], "O57": [6.67, 2.57, 2.57], "O67": [5.72, 3.65, 5.18], "O76": [9.28, 6.54, 9.25], "O78": [5.63, 0.8, 4.91], "O80": [4.62, 5.1, 2.25], "O81": [2.59, 11.02, 3.9], "O86": [10.07, 3.31, 9.57], "O87": [0.49, 0.08, 2.9], "O89": [5.56, 6.65, 3.93], "O93": [2.39, 4.31, 1.22], "O94": [8.23, 1.26, 0.47], "O95": [8.23, 0.96, 3.67], "O96": [-0.45, 6.08, 1.98], "O100": [7.75, 4.72, 3.67], "Y105": [8.41, 4.81, 9.93]}}, {"charge": "−1", "unpaired_electrons": 1, "carriers": "on or beside the defect", "formation_energy_in_r2scan_ev": 3.98, "correction_included_in_hse06_ev": 0.0, "bonds_of_the_added_Y": "O at 2.11, O at 2.23, O at 2.29, O at 2.31, O at 2.99 Å", "atoms_with_most_spin": [{"atom": "Y105", "spin": 0.25}, {"atom": "Mg39", "spin": 0.21, "from_the_added_atom_angstrom": 3.4, "bonds": "O at 2.03, O at 2.04, O at 2.06, O at 2.15 Å"}], "unpaired_electrons_tried_in_either_method": [1], "starts": {"HSE06": 2, "r²SCAN": 10}, "largest_force_ev_per_angstrom": 0.018, "relaxed_positions_of_atoms_that_moved_over_0.15_angstrom": {"Al7": [4.09, 3.69, 5.79], "Al10": [1.93, 1.07, 2.55], "Al11": [5.37, 4.62, 0.7], "Al15": [3.2, 3.99, 2.85], "Al16": [6.57, 5.77, 2.78], "Al17": [9.76, 0.15, 4.15], "Al18": [2.65, 5.6, 10.26], "Al23": [8.18, 1.88, 2.15], "Al24": [7.0, 3.21, 4.29], "Al25": [9.41, 4.6, 3.03], "Mg39": [6.7, 3.45, 7.1], "O45": [3.4, 1.2, 1.52], "O46": [4.3, 5.51, 9.73], "O49": [4.27, 4.56, 7.26], "O50": [3.06, 4.62, 4.62], "O51": [8.19, 2.95, 5.63], "O54": [6.95, 5.2, 1.1], "O57": [6.66, 2.58, 2.64], "O63": [4.28, 2.6, 3.28], "O67": [5.74, 3.69, 5.32], "O71": [5.15, 2.94, 0.37], "O75": [7.9, 5.06, 7.55], "O78": [5.6, 0.78, 4.91], "O80": [4.65, 5.11, 2.25], "O81": [2.5, 11.03, 4.08], "O86": [10.06, 3.32, 9.56], "O87": [0.47, 0.07, 2.88], "O89": [5.54, 6.66, 3.94], "O93": [2.37, 4.32, 1.25], "O94": [8.23, 1.25, 0.52], "O95": [8.21, 0.91, 3.65], "O96": [-0.44, 6.09, 2.0], "O100": [7.74, 4.74, 3.7], "Y105": [8.31, 4.78, 9.8]}}]}